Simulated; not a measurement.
{"formula": "Zn2SiO4", "space_group": "Pnma", "property": "point defect", "of": {"defect": "Si vacancy"}, "method": {"name": "r²SCAN supercell at one k-point, searched from several starting structures in PBEsol, corrected for its size, and set against HSE06's band edges", "program": "VASP 6.6.1, with our DFT code for the band edges and the permittivity, and pydefect 0.10.1 for the correction", "known_error": "This sort of defect wasn't checked systematically, but donors' levels deeper than 0.1 eV were 0.4 eV from measured ones on average, and anion vacancies' 0.6 eV; formation energies were 0.5 eV off for Schottky and Frenkel pairs, nearly all in halides, and a like calculation of neutral oxygen vacancies was 0.8 eV off."}, "notes": ["Charges from +4 to −4 were calculated, in a supercell of 112 atoms whose images lie 12.1 Å apart. There, at one mean-value k-point, away from Γ, VASP relaxed 68 defect structures with PBEsol, and then, with r²SCAN, the best at each charge that the defect held. A relaxation stops, often at its first step in the second functional, once it is predicted to gain under 4 meV more in the first or 8 meV in the second, and that gain is counted. One that runs out of steps may have up to 50 meV left. The size correction (after Kumagai and Oba) uses a static permittivity of 6.2 to 6.8 by axis.", "Only the nearest neighbours are listed, so longer bonds may be left out.", "The remaining notes are on the crystal's structure and ground state.", "The measured crystal that matches it was made under high pressure, and may be only metastable at normal pressure.", "A real form can lie above another if it is made at high pressure or temperature. DFT can also misrank two forms, as r²SCAN puts rutile above anatase, and hcp Co above bcc.", "The gap in r²SCAN is typically 20 to 30% too narrow, by our tests."], "caution": "Some of these results are doubtful; see the notes after them.", "structure": {"cell": {"a": 10.279, "b": 6.657, "c": 5.064}, "sites": [["Zn", "8d", 0.156, 0.0004, 0.1755], ["Si", "4c", 0.4079, 0.25, 0.1767], ["O", "4c", 0.0606, 0.25, 0.2383], ["O", "4c", 0.3878, 0.25, 0.8567], ["O", "8d", 0.1629, 0.5497, 0.795]], "relaxed_in": "r²SCAN", "starting_structure": "a measured one from the Crystallography Open Database"}, "values": {"stable_charges": null, "transition_levels": null, "formation_energy_with_fermi_level_at_valence_band_top_eV": null, "formation_energy_with_fermi_level_in_mid_gap_eV": null}, "ground_state": {"method": "r²SCAN", "program": "our DFT code", "energy_above_hull_meV_per_atom": 14, "magnetic_order": "none"}, "notes_on_the_results": {"notes": ["The band edges are HSE06's, by our DFT code, 4.7 eV apart. Aligned by the mean electrostatic potential, HSE06's valence-band top lies 0.92 eV below r²SCAN's, and its conduction-band bottom 0.41 eV above r²SCAN's, whose gap is 3.37 eV with the supercell's settings. Unless it is said below, a deep level stays put while those edges move, so its depth changes by that edge's shift.", "The defect's levels aren't settled, since at a charge of +1 a run didn't finish or didn't settle.", "The study goes on without counting those runs of the defect, so none of the numbers below is settled. As the Fermi level rises through the gap, the defect's charge goes from +3 to +2, then +1, then 0, then −1, then −2, then −3, then −4. (+3/+2) lies 0.21 eV above the valence-band top and 4.50 eV below the conduction-band bottom. (+2/+1) lies 1.22 eV above the valence-band top and 3.48 eV below the conduction-band bottom. (+1/0) lies 1.80 eV above the valence-band top and 2.90 eV below the conduction-band bottom. (0/−1) lies 2.73 eV above the valence-band top and 1.97 eV below the conduction-band bottom. (−1/−2) lies 3.20 eV above the valence-band top and 1.50 eV below the conduction-band bottom. (−2/−3) isn't settled: it comes out 3.35 eV above the valence-band top and 1.36 eV below the conduction-band bottom, but would move towards the trapped hole's level by as much as that one is too deep. The crossing (−2/−4) doesn't depend on that, and lies 4.02 eV above the valence-band top. (−3/−4) lies 4.68 eV above the valence-band top and 0.02 eV below the conduction-band bottom: its hole traps itself on a single O (one with 1 Si and 2 Zn neighbours). That comes from the closed shell's own orbital, counted from the band edge, which avoids the self-interaction that spreads such a carrier. This level moves with that edge, so HSE06's shift is no part of its depth.", "At a charge of −4, one Zn atom nearby moves 1.2 Å towards the site, and then has 3 O at 1.87 to 2.04 Å, while 2 other Zn atoms move 0.8 Å towards the site. At a charge of −2, one Zn atom nearby moves 1.3 Å towards the site, and then has 4 O at 1.92 to 2.24 Å, while one other Zn atom moves 1.2 Å towards the site, and two O have formed a bond of 1.50 Å. At a charge of −1, with one unpaired electron and 89% of the atoms' spin on two O, its 4 nearest O (at first 1.63 Å away) move by up to 0.3 Å outwards and 0.1 Å inwards, and two O have formed a bond of 1.48 Å. At a charge of 0, its 4 nearest O (at first 1.63 Å away) move about 0.1 Å inwards, and 4 atoms have between them formed 2 O–O bonds of 1.49 to 1.51 Å. At a charge of +1, with one unpaired electron and 81% of the atoms' spin on three O, one O atom nearby moves 1.8 Å, into the empty site, and then has 1 O at 1.42 Å, while one other O atom moves 1.8 Å, and 4 atoms have between them formed 2 O–O bonds of 1.42 Å. At a charge of −3 the defect has the trapped hole. 77% of its orbital is on one O. The O's bond to Si, of 1.87 Å, lengthens by 1.19 Å, and its 2 bonds to Zn, of 1.89 Å, shorten by 0.01 Å. The O moves 0.69 Å relative to those neighbours. A bond breaks between one O and one Si, which part from 1.87 to 3.06 Å.", "Formation energy, not settled: 6.58 eV with the Fermi level in mid-gap (3.35 eV at the valence-band top and 1.72 eV at the conduction-band bottom), under the conditions of growth that favour the defect most, with a chemical potential, counted from the element at 0 K, of −6.99 eV for Si, in equilibrium with O₂ gas at 1000 K and 1 bar and solid ZnO from the Materials Project. Under the conditions that favour it least, it costs 4.61 eV more.", "At a charge of −1 the defect can capture a hole from the valence-band top, which frees 2.73 eV. Its luminescence isn't settled, since its levels aren't, so these numbers are only for information. The atoms then move, by 6.2 amu^½ Å in mass-weighted distance, and give 1.56 eV to phonons, so the emission peaks at 1.17 eV. Of that relaxation, 0.29 eV is the correction for the cell's size, mostly for the ions' polarisation beyond it. The motion and its forces are only those within the cell. By the forces that set off that motion, the phonons' mean energy is 26 meV, and so the Huang–Rhys factor is 59. That makes the band 0.48 eV wide at half its height in the cold, and 0.70 eV at 300 K. The two states' parabolas cross 0.22 eV up, which is the classical barrier to capture without light. Any error in HSE06's gap passes into these energies.", "At a charge of +4 and +1 at least one starting structure didn't settle, or rearranged the whole cell, and is left out. At a charge of −2 or above, the vacancy's holes can bond the anions around it in many ways. So further starting structures brought those anions together, or moved one towards the empty site. The most promising new structures, if any, were also relaxed in r²SCAN, and count where it finds them clearly lower. A still lower one isn't ruled out. That near the valence-band top, and at so high a charge, (+3/+2) may not lie in the gap at all, given the error of the correction for the cell's size.", "The remaining notes are on the crystal's structure and ground state.", "The crystal lies 14 meV per atom above another structure of this formula, a measured one (COD 9007627) in space group R-3."]}, "run_times": {"this_property": ["Our DFT code, r²SCAN single point (28 atoms, 36 k-points): 15 s on 4 vCPUs (AMD EPYC).", "Our DFT code, HSE06 single point (28 atoms, 18 k-points): 49 s on 16 vCPUs (AMD EPYC).", "Our DFT code, r²SCAN single point with band energies (28 atoms, 64 k-points, bands at 4 k-points): 20 s on 4 vCPUs (AMD EPYC).", "Our DFT code, r²SCAN DFPT Γ-point phonons, permittivity and Born charges with their ground state (28 atoms, 36 k-points, further k-points of its own for the field's response): 82 s on 16 vCPUs (AMD EPYC).", "pydefect, finite-size charge corrections, 76 runs: 2 to 4 s each on 4 vCPUs, summing to 3.1 min.", "Its runs, timed or not, include those on the perfect crystal, and any on an element, but not those behind its hull of competing phases."]}}